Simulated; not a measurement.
{"formula": "Y2Ni4Al5", "space_group": "Fmmm", "property": "optical response and colour of a metal", "method": {"name": "r²SCAN", "program": "dft", "known_error": "In our tests on 21 metals, its reflectance near 633 nm missed the measured one by 4 percentage points in the median, but by 19 to 28 in copper, TiN and AuAl₂, and in an earlier test by 38 in VN."}, "notes": ["The spectrum is that of independent particles, without local fields or spin–orbit coupling. The free electrons' damping isn't calculated, but taken as 0.1 eV. The transitions between bands are smeared by 0.1 eV, and their lifetimes, which would smooth peaks and dips, are left out.", "A reflectance is a flat surface's at normal incidence, and the colour is that of its mirror reflection in daylight. They and ε are means over polarisations. The film is free-standing and has that mean ε, and the sunlight is AM1.5G. The sphere is far smaller than the wavelength, and a value for a range is a mean over photon energy.", "The lowest plasmon is taken as the first energy at which ε₁ rises through zero with an ε₂ under 2, or under 5 if that zero is sharp. The strongest peak of energy loss can lie far higher. Over 8 eV ε₁ often grazes zero, so the plasmon can be many eV wide, and another zero could have counted. Its energy hasn't been tested against measurement."], "values": {"unscreened_plasma_energy_of_free_electrons_eV": 3.27, "least_unscreened_plasma_energy_over_polarisations_eV": 2.92, "polarisation_of_plasmon_and_onset": "along c", "lowest_plasmon_eV": 15.45, "interband_onset_eV": null, "reflectance_percent": {"450 nm": 48, "550 nm": 48, "633 nm": 51, "650 nm": 51}, "permittivity_at_633_nm": {"ε1": 0.57, "ε2": 17}, "interband_ε2": {"0.5 eV": 84, "0.75 eV": 45, "1 eV": 31, "1.25 eV": 26, "1.5 eV": 21, "2 eV": 17, "3 eV": 15, "5 eV": 7.6}, "colour_CIELAB": {"L*": 75, "a*": 2, "b*": 1, "C*": 2}, "sunlight_absorbed_by_an_opaque_piece_percent": 44, "daylight_through_a_10_nm_film_percent": 28, "width_of_hyperbolic_range_eV": 0.0, "absorption_of_a_small_sphere_in_water_um2_per_um3": {"400 to 700 nm": 16, "700 to 1350 nm": 6.1}, "mean_interband_ε2_from_800_to_2500_nm": 37}, "structure": {"cell": {"a": 5.238, "b": 9.01, "c": 15.148}, "sites": [["Y", "8i", 0, 0, 0.3675], ["Ni", "16m", 0, 0.1573, 0.1297], ["Al", "4a", 0, 0, 0], ["Al", "8e", 0.25, 0.25, 0], ["Al", "8f", 0.25, 0.25, 0.25]], "relaxed_in": "r²SCAN", "starting_structure": "a guess, made by putting other elements into a known structure and scaling its cell"}, "ground_state": {"method": "r²SCAN", "program": "dft", "energy_above_hull_meV_per_atom": 84, "magnetic_order": "none"}, "notes_on_the_results": {"notes": ["The free electrons' plasma energy is 3.27 eV (3.4 along a, 2.9 along b and 3.5 along c). The plasmon is given for light polarised along c, where the crystal conducts best. That polarisation's ε₁ first rises through zero at 0.33 eV, but with an ε₂ of 120 that is too damped to count as a plasmon. The lowest zero that is sharp, or has little loss, is the plasmon at 15.45 eV.", "For light polarised along c, the ε₂ of the transitions between bands is already over 1 at 0.3 eV, the lowest energy that is looked at, so no onset is given. A clear window, in which it stays under 1 just above the plasmon, is looked for only where the plasmon lies under 5 eV.", "At 633 nm, by axis, ε is 4.3 + 19i along a, −0.25 + 13i along b and −2.3 + 19i along c. Depending on the polarisation, it reflects 50% along a, 47% along b and 55% along c, a contrast of 8 points.", "The absorption of a small sphere of it in water has no strong, clear peak between 0.5 and 5 eV, but rises to 68 μm² per μm³ by 5 eV. The sphere's plasmon needs ε₁ near −3.5 and a small ε₂.", "From 0.87 eV to 2.45 eV, ε₁ is negative for one polarisation and positive for another, and that is the widest of several such stretches. But to count as hyperbolic it has to be larger in size than ε₂ in both, and no such range is 0.05 eV wide. Within that stretch it comes nearest at 1.72 eV, where ε is 3.2 + 20i along a, −3.9 + 14i along b and −0.85 + 20i along c."]}, "run_times": {"this_property": ["r²SCAN single point with independent-particle optics (11 atoms, 375 k-points, 140 bands, k·p interpolation between the k-points): 1.9 min on 4 vCPUs (AMD EPYC)."]}}